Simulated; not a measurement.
{"formula": "La4MgNi", "space_group": "F-43m", "property": "electric field gradients and quadrupole couplings", "method": {"name": "r²SCAN", "program": "our DFT code", "known_error": "In our tests on 74 crystals, 83 quadrupole couplings of various elements lay typically 10% from the measured ones, and within 25% four times in five, though small ones can be far off."}, "notes": ["The gradients are for atoms at rest. Vzz is the tensor's principal value of largest size. A coupling is the size of eQVzz/h, for the isotope's tabulated quadrupole moment Q (Stone, IAEA, INDC(NDS)-0833, 2021). A site's number counts its element's sites in the structure's order.", "The gradient at Ni is less sure than the known error says. In our repeats of gradients over 0.3 × 10²¹ V/m² that passed our other checks, our DFT code's and VASP's sizes differed by over a quarter at 17 of 48 sites of Ni and 12 of 44 of Ir, against 4% of all others."], "caution": "Some of these results are doubtful; see the notes after them.", "values": {"sites": {"La1": {"Vzz_1e21_V_per_m2": -6.75, "asymmetry": 0.0, "Vzz_axis": "along ⟨111⟩", "isotope": "139La", "quadrupole_coupling_size_MHz": 33.6, "highest_NQR_line_MHz": 7.21}, "La2": {"Vzz_1e21_V_per_m2": -3.07, "asymmetry": 0.22, "Vzz_axis": "along ⟨110⟩ (towards a neighbouring Mg)", "isotope": "139La", "quadrupole_coupling_size_MHz": 15.3, "highest_NQR_line_MHz": 3.26}, "La3": {"Vzz_1e21_V_per_m2": -5.19, "asymmetry": 0.95, "Vzz_axis": "along ⟨110⟩", "isotope": "139La", "quadrupole_coupling_size_MHz": 25.8, "highest_NQR_line_MHz": 5.0}, "Mg": {"Vzz_1e21_V_per_m2": 0.15, "asymmetry": 0.0, "isotope": "25Mg", "quadrupole_coupling_size_MHz": 0.74, "highest_NQR_line_MHz": 0.222}, "Ni": {"Vzz_1e21_V_per_m2": 6.91, "asymmetry": 0.0, "isotope": "61Ni", "quadrupole_coupling_size_MHz": 27.1, "highest_NQR_line_MHz": 13.5}}}, "structure": {"cell": {"a": 14.285}, "sites": [["La", "16e", 0.0946, 0.0946, 0.0946], ["La", "24f", 0.3119, 0, 0], ["La", "24g", 0.5598, 0.25, 0.25], ["Mg", "16e", 0.3277, 0.3277, 0.3277], ["Ni", "16e", 0.8921, 0.8921, 0.8921]], "relaxed_in": "r²SCAN", "starting_structure": "a calculated one from the Materials Project"}, "ground_state": {"method": "r²SCAN", "program": "our DFT code", "energy_above_hull_meV_per_atom": 2, "magnetic_order": "none"}, "notes_on_the_results": {"notes": ["At Mg and Ni, a coarser mesh of k-points may change the gradient by up to a quarter, or by 0.04 × 10²¹ V/m² where it is small.", "Where the asymmetry is near 1, Vzz's sign and axis say little."]}, "run_times": {"this_property": ["Our DFT code, r²SCAN single point with electric field gradients, 2 runs (24 atoms): 31 s (5×5×5 k-mesh) and 36 s (7×7×7 k-mesh) on 16 vCPUs (AMD EPYC)."]}}